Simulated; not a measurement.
{"formula": "C8H8Cl2CoN4S2", "space_group": "C2/c", "property": "orbital make-up of the electronic states", "method": {"name": "r²SCAN+rVV10, with Löwdin's projections of the states", "program": "our DFT code", "known_error": "In our tests on 61 crystals, our DFT code and VASP agreed within 0.05 eV on a centre and 1 point on a share nine times in ten, but another choice of orbitals often changes a share by 10 to 60% of itself, and typically moves a centre by 0.1 eV, or by 0.3 for an early metal's d and 0.7 for a metal's p."}, "notes": ["Our DFT code projects the states on free atoms' orbitals, made orthogonal by Löwdin's method, and our own script averages over energy, so counts and shares are approximate.", "A shell's centre is the mean energy of the middle 80% of its filled states, over all its element's atoms, and its marks are the means around their 10% and 90% points. Its count includes its share of the bonds, so a formally empty shell has one too.", "Energies are from the valence-band top, and states are counted down to −12 eV. A shell may have gaps between its marks, so its centre is a mean and needn't be a level. Weight in a distant band can pull a mark far out, and the centre too.", "The shares of the highest filled and the lowest empty state are means over any states that are degenerate with them. Those within 0.3 eV can differ, since a flatter band nearby can outweigh that state.", "The rest of the states lies in shells that aren't named, such as most elements' outer s, or in no orbital, as between the atoms. Most metals' empty p shells aren't projected on, so their neighbours' counts and shares take in part of that weight.", "The remaining notes are on the crystal's structure and ground state.", "Without a U, the gap in r²SCAN+rVV10 of a compound with moments on an open d shell can be several times too narrow.", "r²SCAN+rVV10 can choose the wrong magnetic order, or give one to a crystal that really has none."], "caution": "Some of these results are doubtful; see the notes after them.", "structure": {"cell": {"a": 12.446, "b": 8.075, "c": 13.728, "beta": 115.48}, "sites": [["Co", "4e", 0, 0.1344, 0.25], ["C", "8f", 0.0426, 0.2339, 0.9613], ["C", "8f", 0.0556, 0.3327, 0.5908], ["C", "8f", 0.0648, 0.1816, 0.0647], ["C", "8f", 0.095, 0.334, 0.4355], ["N", "8f", -0.0027, 0.2273, 0.1136], ["N", "8f", 0.1196, 0.3817, 0.5387], ["H", "8f", 0.0861, 0.3758, 0.6732], ["H", "8f", 0.0971, 0.1944, 0.9219], ["H", "8f", 0.1377, 0.0984, 0.11], ["H", "8f", 0.1962, 0.4496, 0.5814], ["S", "8f", 0.1716, 0.3998, 0.3685], ["Cl", "8f", 0.156, 0.0522, 0.7927]], "relaxed_in": "r²SCAN+rVV10", "starting_structure": "a measured one from the Crystallography Open Database"}, "values": {"filled_shells": {"Co 3d": {"electrons_per_atom": 7.3, "centre_eV": -2.0, "lower_mark_eV": -4.4, "upper_mark_eV": -0.1}, "C 2p": {"electrons_per_atom": 2.4, "centre_eV": -6.15, "lower_mark_eV": -9.8, "upper_mark_eV": -2.7}, "N 2p": {"electrons_per_atom": 3.3, "centre_eV": -6.35, "lower_mark_eV": -10.5, "upper_mark_eV": -2.4}, "H 1s": {"electrons_per_atom": 0.6, "centre_eV": -7.12, "lower_mark_eV": -10.1, "upper_mark_eV": -4.4}, "S 3p": {"electrons_per_atom": 4.3, "centre_eV": -1.76, "lower_mark_eV": -5.2, "upper_mark_eV": -0.4}, "Cl 3p": {"electrons_per_atom": 5.6, "centre_eV": -2.36, "lower_mark_eV": -3.9, "upper_mark_eV": -1.2}}, "shares_within_0.3_eV_of_the_valence_band_top_percent": {"Co 3d": 76, "Cl 3p": 11, "S 3p": 7, "C 2p": 3, "N 2p": 1, "the rest": 1}, "shares_within_0.3_eV_of_the_conduction_band_bottom_percent": {"Co 3d": 42, "C 2p": 36, "N 2p": 15, "Cl 3p": 2, "S 3p": 1, "the rest": 4}, "shares_of_the_highest_filled_state_percent": {"Co 3d": 74, "Cl 3p": 13, "S 3p": 10, "C 2p": 1, "N 2p": 1, "the rest": 1}, "shares_of_the_lowest_empty_state_percent": {"Co 3d": 49, "C 2p": 30, "N 2p": 11, "S 3p": 3, "Cl 3p": 1, "the rest": 6}, "other_spins_edge_below_the_valence_band_top_eV": 0.37, "other_spins_edge_above_the_conduction_band_bottom_eV": 0.27, "top_and_bottom_have_opposite_spins": false}, "ground_state": {"method": "r²SCAN+rVV10", "program": "our DFT code", "energy_above_hull_meV_per_atom": 255, "magnetic_order": "ferromagnetic", "kind_of_order_is_decided_in_this_method": false}, "notes_on_the_results": {"notes": ["What a shell has below the lowest energy that is counted, as in the 2s bands of N, O and F, is left out, so its count can be short. That limit may run through a band here, so the marks and centres of N 2p and H 1s may depend on it.", "The remaining notes are on the crystal's structure and ground state.", "The magnetic order is undecided, since the lowest states are too close to rank with confidence. The spins lie 7.2 Å or more apart and hardly couple, so they would be paramagnetic at all but the lowest temperatures.", "The gap depends on the order: in r²SCAN+rVV10 and on the same k-points, another state, with opposed spins and no net moment, has a gap that is 0.12 eV wider."]}, "run_times": {"this_property": ["Our DFT code, r²SCAN+rVV10 single point with density of states (50 atoms, 4×4×4 k-mesh, 9×9×9 k-mesh for the density of states, spin-polarised): 6.1 min on 16 vCPUs (Intel Xeon)."]}}